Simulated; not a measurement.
{"series": "Permittivity and gap: anatase TiO₂ with 1 Nd for Ti in 16 formula units, made neutral, in the lowest arrangement found, stress-free", "what_changes": "what makes it neutral", "about": "These values are gathered from the members' own records, and the series may have further members that aren't given here. A pair of members is compared in the methods that have both. The methods disagree on it if two put it in opposite orders, each by more than any stated margin, and it's otherwise too close to tell if one is within that margin. Signs are counted likewise. A percentage is null where the mean size is within the margin. Agreement between methods doesn't show that they're right.", "quantities": [{"quantity": "1000 over the mean static permittivity"}, {"quantity": "the permittivity between fields of ±1 MV/cm along the most polarisable axis", "methods_and_checks": ["DFT in VASP at 0 K, in small ordered cells, from structures that the learned potential PET-MAD proposed. Each functional has its own relaxations. Of the checks against measurements that bear on such cells, r²SCAN+rVV10 passed none and missed 1, as the members' records say. A doped cell is one arrangement in one shape of cell, either of which can decide the sign of a change."], "agreement": {"margin": 2.0, "all methods": {"on_each_pair's_order": {"agree": 2, "disagree": 1}}, "PBEsol against r²SCAN+rVV10": {"on_each_pair's_order": {"agree": 3, "disagree": 0}, "mean_difference": 4.87, "mean_absolute_difference_as_percent_of_the_mean_size": 7.7}}}, {"quantity": "the gap, in eV", "methods_and_checks": ["DFT in VASP at 0 K, in small ordered cells, from structures that the learned potential PET-MAD proposed. Each functional has its own relaxations, but for the hybrids and any G₀W₀, which are on the r²SCAN+rVV10 structures. Of the checks against measurements that bear on such cells, HSE06 passed 1 and missed none, as the members' records say. A doped cell is one arrangement in one shape of cell, either of which can decide the sign of a change."], "agreement": {"margin": 0.02, "all methods": {"on_each_pair's_order": {"agree": 1, "disagree": 0, "too_close_to_tell": 2}}, "PBEsol against r²SCAN+rVV10": {"on_each_pair's_order": {"agree": 3, "disagree": 0}, "mean_difference": -0.377, "mean_absolute_difference_as_percent_of_the_mean_size": 15.1}, "HSE06 against r²SCAN+rVV10": {"on_each_pair's_order": {"agree": 3, "disagree": 0}, "mean_difference": 1.15, "mean_absolute_difference_as_percent_of_the_mean_size": 46.1}, "dielectric-dependent hybrid against r²SCAN+rVV10": {"on_each_pair's_order": {"agree": 2, "disagree": 0, "too_close_to_tell": 1}, "mean_difference": 1.07, "mean_absolute_difference_as_percent_of_the_mean_size": 42.9}}}]}